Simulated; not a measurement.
{"material": "amorphous Sn₄₅Si₂₉Ga₂₆ oxide", "nominal_atomic_percent": {"Ga": 9.06, "O": 65.16, "Si": 10.1, "Sn": 15.68}, "how_its_cells_were_made": "The learned potential PET-MAD-S 1.6 cooled 6 melts of about 100 atoms (starting temperature 3500 to 4100 K) at 77 to 89 K/ps, with its pressure corrected to DFT's, to 45% of their starting temperature, and then to 300 K in a few ps. VASP, in r²SCAN+rVV10 without spin, then relaxed each glass's atoms and volume at 0 K. Springs kept the hot anions from pairing. So fast a quench leaves more disorder than a real glass has, and the composition may really crystallise or unmix.", "cell": "Number 5 of 6. One cell's values scatter about the glass's.", "atoms_in_the_cell": {"Ga": 10, "O": 65, "Si": 10, "Sn": 15}, "structure": {"method": "A learned potential's quench, last relaxed in r²SCAN+rVV10 by our DFT code.", "cubic_cell_side_angstrom": 10.881, "positions_angstrom": {"Ga": [[7.34, 9.96, 9.16], [6.65, 1.96, 8.69], [2.55, 9.5, 9.0], [7.58, 9.23, 4.15], [6.11, 7.71, 10.83], [5.72, 7.23, 7.81], [10.54, 6.0, 5.56], [1.5, 8.98, 5.68], [10.47, 10.01, 8.67], [6.6, 3.46, 2.93]], "O": [[8.74, 9.06, 5.55], [10.7, 0.59, 7.6], [3.14, 8.94, 0.01], [7.42, 5.02, 3.24], [7.38, 6.24, 10.73], [1.08, 9.1, 7.56], [6.19, 2.34, 4.34], [0.77, 5.22, 8.24], [0.88, 3.9, 0.37], [4.82, 0.94, 6.15], [1.43, 7.06, 5.79], [4.83, 1.89, 9.43], [4.37, 6.67, 6.78], [2.55, 1.35, 7.42], [10.73, 8.65, 1.2], [8.98, 1.86, 4.79], [3.54, 4.78, 5.03], [1.91, 6.52, 0.33], [0.9, 6.92, 2.96], [4.34, 9.69, 3.46], [0.53, 9.47, 4.29], [9.02, 6.9, 1.93], [3.18, 1.37, 3.85], [2.64, 7.58, 8.96], [6.24, 5.51, 8.45], [2.52, 2.15, 1.42], [3.96, 10.25, 8.21], [3.75, 7.15, 3.35], [8.69, 9.49, 2.79], [10.3, 1.1, 1.5], [4.59, 6.68, 10.55], [6.01, 4.87, 5.74], [2.28, 4.69, 2.26], [8.64, 4.96, 8.71], [2.92, 10.08, 5.77], [9.39, 2.67, 9.82], [3.42, 3.85, 10.58], [7.05, 0.8, 10.22], [6.31, 7.92, 4.08], [1.94, 10.73, 2.01], [7.67, 8.84, 10.8], [1.28, 10.55, 9.8], [7.13, 0.42, 7.69], [5.1, 3.56, 1.88], [7.41, 7.12, 6.88], [9.96, 4.57, 2.67], [10.15, 5.79, 10.79], [7.25, 2.91, 7.21], [10.6, 8.16, 9.5], [9.55, 10.63, 10.22], [5.32, 8.45, 1.59], [5.97, 8.56, 9.03], [1.19, 2.68, 8.88], [7.4, 2.29, 1.55], [4.07, 4.08, 7.48], [6.76, 3.53, 10.04], [8.73, 9.17, 8.12], [0.74, 2.04, 3.46], [6.7, 10.74, 4.69], [9.37, 6.71, 4.27], [5.0, 0.67, 1.6], [0.74, 4.8, 4.7], [0.57, 2.76, 6.36], [9.97, 7.15, 6.96], [9.29, 4.58, 5.82]], "Si": [[0.89, 1.75, 7.51], [3.6, 0.16, 6.85], [8.67, 8.17, 6.84], [8.83, 5.7, 3.03], [3.11, 7.25, 10.53], [4.49, 5.11, 6.27], [7.25, 5.04, 9.64], [2.42, 3.69, 0.97], [2.0, 1.4, 2.78], [4.99, 8.13, 3.23]], "Sn": [[4.97, 0.74, 4.12], [5.59, 2.3, 0.48], [0.81, 7.15, 8.13], [0.32, 10.49, 0.65], [7.4, 1.39, 5.84], [2.34, 5.92, 4.07], [10.57, 4.17, 9.54], [10.25, 8.37, 3.2], [10.5, 3.1, 4.68], [8.77, 1.44, 0.33], [0.51, 5.6, 1.5], [3.84, 9.99, 1.52], [3.24, 2.99, 8.79], [9.24, 7.62, 0.04], [7.62, 4.91, 6.83]]}}, "density": {"method": "The volume that VASP's r²SCAN+rVV10 gave after the learned potential's quench.", "known_error": "It was 4% from the measured density (root mean square) in 45 oxide glasses and dense films.", "g_per_cm3": 4.9}, "thermal_conductivity": {"method": "Calculated by the harmonic theory of Allen and Feldman, in r²SCAN+rVV10 without spin, by our plane-wave PAW DFT code. That relaxed the cell's atoms again at its volume, to 0.003 eV/Å, and found its force constants by perturbation theory, at 500 eV and Γ. They were interpolated to 4×4×4 wavevectors, with the long-ranged forces of the Born charges. A mode's diffusivity sums its couplings to the others by the heat flux, and we gave that sum's delta function a Gaussian's standard deviation of 1.2 meV, which is four spacings of the lower half of the modes. The modes have Bose–Einstein statistics, and the structure is frozen at every temperature. Anharmonicity, the long free paths of sound waves, any electrons' heat and a film's interfaces are left out.", "known_error": "It usually reads low, and it failed its check on films. For about 55 bulk oxide glasses at room temperature, it gave a median 0.8 of the measured value, and 0.65 to 1.1 for eight in ten. About a quarter of those were measured as diffusivities, which we multiplied by our own heat capacities. For 19 oxide and nitride films the median was 0.8 too, but that range was 0.5 to 1.6, and it predicted the changes between one laboratory's films no better than assuming none. In–Zn and In–Ga–Zn oxides read 0.45 to 0.75, and no oxide of Hf or Zr could be checked. Other temperatures are nearly unchecked, and the cold values can be much lower still, as Si₃N₄'s was at 100 K.", "cautions": ["Some of these results are doubtful; see the notes after them."], "at_300_k_w_per_m_k": 0.655, "along_x_y_and_z_at_300_k_w_per_m_k": [0.686, 0.627, 0.651], "by_temperature_w_per_m_k": {"100 K": 0.384, "150 K": 0.497, "200 K": 0.57, "250 K": 0.62, "300 K": 0.655, "400 K": 0.699, "500 K": 0.725, "600 K": 0.74}, "notes_on_the_results": {"cautions": ["In this cell, some interpolated modes away from Γ are imaginary, and are left out."]}}, "dielectric_response": {"method": "Perturbation theory in r²SCAN+rVV10 by our DFT code, on a shifted 2×2×2 mesh, with the ions' part from the harmonic modes at Γ. One soft mode can dominate that part in a cell.", "known_error": "These weren't themselves checked against measurements. In 356 oxide cells both constants were a median 2% above those of a method in VASP, whose static constant erred by about 25% against measured oxides. That one was 1.6 to 1.8 times too high for five of nine films with much La or Zr, and only 0.4 to 0.6 of the four highest measured constants, those of Nb₂O₅, SrTa₂O₆, LaLuO₃ and a bismuth borate.", "electronic_dielectric_constant": 3.39, "static_dielectric_constant": 10.8, "mean_born_charges_e": {"Ga": 2.94, "O": -1.88, "Si": 3.3, "Sn": 3.96}}, "run_times": ["r²SCAN+rVV10 relaxation, perturbation theory with a field and Allen–Feldman sums in our DFT code (100 atoms): 569 s on 16 vCPUs (AMD EPYC)."]}